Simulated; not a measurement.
{"film": "amorphous Ga–Zn oxide (Ga:Zn = 1:2)", "defect": "one H in an oxygen vacancy", "method": "Plane-wave PAW DFT in VASP 6.6.1, with the potentials In_d, Ga_d_GW, Zn, O and H, at 450 eV, in a periodic amorphous cell of about 72 metal atoms, made self-consistent at the one k-point (¼, ¼, ¼). Each run begins with a rough one in PBEsol, which in a charged cell gives a BRMIX warning, as it starts from neutral atoms. Every run is a single point at a structure that r²SCAN relaxed in our DFT code, in a cell that a learned potential had quenched. A defect's structure is a minimum from a search about one site. It needn't be the lowest there, nor its charge the stable one. The cell has one defect for about 100 O, and a uniform background cancels any charge. Its O are matched to the perfect film's by the least movement, which also names any vacant site, and a distance from the defect is from the nearest of that site and its H. r²SCAN and LAK are meta-GGAs, and HSE06 is a screened hybrid. A shift is a core electron's binding energy, as XPS sees it, less its element's mean in the perfect cell. An initial-state shift has no hole, and is that of the depth of r²SCAN's 1s level, for the metals too. A shift with the hole comes from the cost in total energy of taking an electron from one atom's O 1s, In 3d, Ga 2p or Zn 2p shell and out of the cell, while the valence electrons relax, without spin, and the atoms and the other core electrons are held. That cost less the 1s level's depth is set against its mean over eight O, or two atoms of that metal, drawn at random from the perfect cell, and the difference is added to the initial-state shift. A defect's cell is aligned with the perfect one on the levels of the half of the atoms that lie furthest from the defect. The atoms described are any hydroxyl's O, the nearest metal to any H on metal and, where electrons are trapped, the nearby metal or pair of metals whose spheres gain most s electrons in r²SCAN. Beside an H, those must also match the metals that hold the electrons in our DFT code. If that leaves no O or no metal, the most changed one is added, which is that within 4 Å whose 1s level the defect moves most, up or down. In, Ga and Zn count as bonded to O within 2.65, 2.35 and 2.5 Å, and to H within 2.45, 2.2 and 2.25, and H to O within 1.3.", "film's_making": "The film is modelled by 7 cubic, periodic and stoichiometric cells of 156 atoms, with no surface and no hydrogen of their own. A learned potential cooled each from a melt, at 30 K/ps from 1,900 to 700 K, at no pressure. Most compositions were cooled more slowly, but those like this one then tend to crystallise. 1 more of this film's cells was dropped for beginning to crystallise. r²SCAN relaxed the cells to zero pressure, though a cube keeps a shear stress of about 1 GPa, and aged them: it put a vacancy (neutral, and +2) or a proton at each O, or a hydride beside each metal atom, relaxed, undid that and relaxed again, and kept any form that was over 0.04 eV lower with no O–O or metal–metal bond. A wider search can still find lower ones. A sputtered or ALD film isn't made so, and its structure may differ.", "known_errors": "An initial-state shift can have the wrong sign beside a defect: in our first 450 or so defects, r²SCAN's hole added 0.4 to 1.0 eV at a hydroxyl, and took 0.3 to 1.0 eV from a metal with trapped electrons, 0.2 ± 0.1 from a hydride's metal and 0.1 ± 0.2 from an O beside a vacancy. Beside a charged defect that was alone, with no free carriers, the shifts would be roughly 0.2 eV higher for each positive charge and lower for each negative one, which can be 100% of them, and that isn't added. The few drawn atoms leave the zero of the shifts with a hole unsure by about 0.04 eV, or 8% of a shift of 0.5 eV. In five defects' cells, a cutoff of 600 eV or four k-points moved r²SCAN's shifts by at most 0.01 eV, or 2% of their mean size. Between gases, such shifts were within about 5% of those of PySCF with all electrons, though each metal had only two or three gases. No larger cell was tried, and no second code has repeated a film.", "lab_check": "Against hydroxyls' measured O 1s shifts in eight crystalline hydroxides and oxyhydroxides, r²SCAN's were 14% (0.16 eV) off on average, mostly too small, which passes our bar of 25%. LAK's and HSE06's were 12% off. In amorphous InGaZnO₄, ZnGa₂O₄ and ZnAl₂O₄, seven separations of O 1s from a metal's line, less the same in that metal's own oxide, were 92% (0.23 eV) off in r²SCAN, which misses that bar, though the sources themselves scatter by 0.1 to 0.3 eV. The shifts of metal–metal bonds in GaSe and InSe had the right sign and were 33% too small, but are too few for a test. No shift at a vacancy or a hydride was checked.", "series": "XPS shifts: single H atoms in oxygen vacancies in amorphous Ga–Zn oxide (Ga:Zn = 1:2)", "cell": {"name": "cell 5, site 138", "atoms_with_no_defect": "Ga24 Zn48 O84", "side_Å": 12.67, "film's_density_g/cm³": 5.14}, "charge": "+1", "hydrogen_is": "H on metal", "metals_about_the_vacant_site_in_the_perfect_film": "GaZn3", "atoms_within_4_Å_of_the_defect_or_described_below,_by_their_numbers_in_this_cell,_xyz_in_Å": "the vacant site: 0.10 -0.02 0.34; H 155: 0.00 0.00 0.00; Ga 2: -1.51 0.47 -0.54; Zn 27: 1.87 0.29 -0.56; Zn 30: 0.27 2.09 1.70; Zn 66: 0.24 -1.22 2.59; O 122: -1.42 2.10 0.77; O 112: -1.65 -1.12 -1.86; O 150: 1.68 -0.77 -2.10; O 101: 0.55 0.68 3.08; O 75: 1.91 2.21 -0.26; O 74: -3.08 -0.15 0.31; O 141: -1.85 1.71 -1.88; Zn 36: -0.07 -1.49 -2.83; O 145: 3.45 -0.30 0.45; O 130: -1.41 -1.95 2.71; O 115: 2.05 -1.61 2.87; O 105: 0.79 2.04 -2.87; Zn 41: -2.97 -1.95 -0.65; Zn 68: -2.74 1.73 2.18; Zn 28: -1.64 3.44 -0.81; Ga 14: 1.34 3.32 -1.73", "atoms": [{"line": "O 1s of atom 75", "is": "the most changed O within 4 Å", "neighbours_(and_how_many_O_each_metal_has)": "Ga at 1.92 Å (4 O), Ga at 1.93 Å (4 O), Zn at 1.94 Å (3 O)", "from_the_defect_Å": 2.93, "in_the_perfect_film": "Ga at 1.89 Å (4 O), Ga at 1.90 Å (4 O), Zn at 1.97 Å (4 O)", "moved_from_there_Å": 0.13, "initial-state_shift_in_r²SCAN_eV": 0.42, "of_which_the_change_from_the_perfect_film_eV": 0.24, "shift_with_the_hole_eV": {"r²SCAN": 0.3, "LAK": 0.31, "HSE06": 0.32}}, {"line": "Ga 2p of atom 2", "is": "the nearest metal to an H on metal", "neighbours": "O at 1.86, 1.89, 2.07 and 2.10 Å; H at 1.67 Å; nearest metal Zn at 2.83 Å", "from_the_defect_Å": 1.67, "in_the_perfect_film": "O at 1.87, 1.87, 1.90, 2.06 and 2.15 Å; nearest metal Zn at 2.86 Å", "moved_from_there_Å": 0.04, "initial-state_shift_in_r²SCAN_eV": 0.51, "of_which_the_change_from_the_perfect_film_eV": 0.07, "shift_with_the_hole_eV": {"r²SCAN": 0.24, "LAK": 0.29, "HSE06": 0.28}}], "other_atoms_within_4_Å": {"columns": "the atom (and its neighbours), its distance from the defect in Å, its initial-state shift in r²SCAN, and the change in that from the perfect film, in eV", "rows": ["Zn 27 (3 O and 1 H, was 4 O) 1.97 0.61 0.75", "Zn 30 (3 O, was 4 O) 2.52 0.64 0.31", "Zn 66 (3 O, was 4 O) 2.55 0.60 0.36", "O 122 (GaZn3) 2.65 0.55 0.05", "O 112 (GaZn3) 2.73 0.12 -0.07", "O 150 (Zn4) 2.80 0.01 0.07", "O 101 (Zn4, was Zn5) 2.86 0.21 -0.05", "O 74 (GaZn3) 3.10 0.26 0.00", "O 141 (GaZn3) 3.14 0.00 -0.09", "Zn 36 (4 O) 3.20 -0.14 0.06", "O 145 (GaZn2) 3.37 0.43 0.06", "O 130 (Zn3) 3.40 -0.19 0.07", "O 115 (GaZn3) 3.56 0.15 -0.04", "O 105 (GaZn2) 3.60 -0.79 0.01", "Zn 41 (4 O) 3.61 0.20 -0.07", "Zn 68 (4 O, was 3 O) 3.81 0.31 -0.65", "Zn 28 (4 O) 3.90 0.10 0.05", "Ga 14 (4 O) 3.98 -0.10 0.09"]}, "initial-state_shifts_in_r²SCAN_of_the_cell's_83_O": {"mean_change_from_the_perfect_film_of_the_11_within_4_Å_eV": 0.02, "greatest_eV": {"here": 0.77, "at_the_same_sites_in_the_perfect_film": 0.82}, "number_over_+0.8_eV": {"here": 0, "at_the_same_sites_in_the_perfect_film": 1}}, "rough_addition_to_the_shifts_beside_the_defect_if_it_were_alone,_with_no_background_or_free_carriers,_as_a_point_charge_in_the_film's_calculated_static_permittivity_eV": 0.25, "mean_seconds_for_one_hole_on_16_vCPUs,_with_the_last_two_starting_from_r²SCAN's_orbitals": {"the start in PBEsol": 250, "r²SCAN": 334, "LAK": 311, "HSE06": 2384}, "run_times": ["r²SCAN ground state, with core levels and field gradients, in VASP, 2 runs (156 atoms): 606 to 639 s each on 16 vCPUs (AMD EPYC).", "single points with a core hole in r²SCAN, then LAK, then HSE06, in VASP, 2 runs (156 atoms): 3,022 to 3,540 s each on 16 vCPUs (Intel Xeon).", "LAK ground state, with core levels and field gradients, in VASP (156 atoms): 519 s on 16 vCPUs (AMD EPYC).", "HSE06 ground state, with core levels and field gradients, in VASP (156 atoms): 3,115 s on 16 vCPUs (AMD EPYC)."]}